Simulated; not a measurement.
{"formula": "Mg2ZnSeS2", "space_group": "Cmc2_1", "property": "point defect", "of": {"defect": "F on S's site"}, "method": {"name": "r²SCAN supercell at one k-point, searched from several starting structures in PBEsol, corrected for its size, and set against HSE06's band edges", "program": "VASP 6.6.1, with our DFT code for the band edges and the permittivity, and pydefect 0.10.1 for the correction", "known_error": "Twenty donors' levels were 0.15 eV from measured ones on average, but the seven deeper than 0.1 eV were 0.4 off and the worst 1.4; formation energies were 0.5 eV off for Schottky and Frenkel pairs, nearly all in halides, and a like calculation of neutral oxygen vacancies was 0.8 eV off."}, "notes": ["Charges from +1 to −1 were calculated, in a supercell of 48 atoms whose images lie 9.6 Å apart. There, at one mean-value k-point, away from Γ, VASP relaxed eleven defect structures with PBEsol, and then, with r²SCAN, the best at each charge that the defect held. A relaxation stops, often at its first step in the second functional, once it is predicted to gain under 4 meV more in the first or 8 meV in the second, and that gain is counted. One that runs out of steps may have up to 50 meV left. The size correction (after Kumagai and Oba) uses a static permittivity of 7.0 to 7.6 by axis.", "The remaining notes are on the crystal's structure and ground state.", "The gap in r²SCAN is typically 20 to 30% too narrow, by our tests."], "caution": "Some of these results are doubtful; see the notes after them.", "values": {"host_band_gap_eV": 3.81, "stable_charges": [1, -1], "further_charges_may_be_stable": true, "transition_levels": [{"charges": "+1/-1", "above_valence_band_eV": 2.92, "below_conduction_band_eV": 0.89}], "formation_energy_with_fermi_level_at_valence_band_top_eV": {"+1": -0.79, "0": 2.18, "-1": 5.05}, "formation_energy_with_fermi_level_in_mid_gap_eV": 1.12, "growth_for_these_energies": {"favours_the_defect": "most", "chemical_potentials_from_elements_at_0_K_eV": {"F": -5.13, "S": -2.11}, "in_equilibrium_with": ["the phases into which the crystal would decompose, in its place", "elemental Zn", "solid MgS from the Materials Project", "solid ZnSe from the Materials Project", "solid MgF₂ from the Materials Project", "solid MgSe from the Materials Project"]}, "capture_of_a_carrier": {"charge_before": -1, "captures": "hole", "zero_phonon_line_eV": 2.87, "relaxation_energy_eV": 1.09, "mean_phonon_energy_meV": 27, "huang_rhys_factor": 40.9, "classical_barrier_to_nonradiative_capture_eV": 0.73, "emission_peak_if_radiative_eV": 1.78, "emission_width_at_300_K_eV": 0.58}}, "structure": {"cell": {"a": 11.991, "b": 6.971, "c": 6.532}, "sites": [["Mg", "8b", 0.1706, 0.1625, 0], ["Zn", "4a", 0, 0.3251, 0.4845], ["Se", "4a", 0, 0.3421, 0.8607], ["S", "8b", 0.163, 0.1692, 0.3759]], "relaxed_in": "r²SCAN", "starting_structure": "a calculated one from the Alexandria database"}, "ground_state": {"method": "r²SCAN", "program": "our DFT code", "energy_above_hull_meV_per_atom": 36, "magnetic_order": "none"}, "notes_on_the_results": {"notes": ["Aligned by the mean electrostatic potential, HSE06's valence-band top lies 0.40 eV below r²SCAN's, and its conduction-band bottom 0.04 eV above r²SCAN's, whose gap is 3.37 eV with the supercell's settings. Unless it is said below, a deep level stays put while those edges move, so its depth changes by that edge's shift.", "The level (+1/−1) takes more than one electron at once, but there the charge 0 lies 0.05 eV higher, so near that a negative U isn't shown.", "At a charge of +1, it has 3 Mg at 2.10 to 2.14 Å, where S had 1 Zn at 2.35 Å and 3 Mg at 2.45 Å (of which 1 Zn is now 3.67 Å away), and lies 0.6 Å off the site. At a charge of −1, it has 3 Mg at 2.01 to 2.09 Å, where S had 1 Zn at 2.35 Å and 3 Mg at 2.45 Å (of which 1 Zn is now 3.12 Å away), and lies 1.4 Å off the site.", "These energies put the crystal 36 meV per atom above its competing phases of other formulas, so it is taken as level with them, which narrows the chemical potentials' range or fixes them.", "At a charge of −1 the defect can capture a hole from the valence-band top, which frees 2.87 eV. The atoms then move, by 5.0 amu^½ Å in mass-weighted distance, and give 1.09 eV to phonons, so the emission peaks at 1.78 eV. Of that relaxation, 0.15 eV is the correction for the cell's size, mostly for the ions' polarisation beyond it. The motion and its forces are only those within the cell. By the forces that set off that motion, the phonons' mean energy is 27 meV, and so the Huang–Rhys factor is 41. That makes the band 0.40 eV wide at half its height in the cold, and 0.58 eV at 300 K. The two states' parabolas cross 0.73 eV up, which is the classical barrier to capture without light. Any error in HSE06's gap passes into these energies. This capture is at the level (0/−1), 2.87 eV above the valence-band top and 0.94 eV below the conduction-band bottom. That isn't among the levels above, since the state at a charge of 0 misses being stable by 0.05 eV where it comes nearest. In that state, with one unpaired electron and 43% of the atoms' spin on one Zn, it has 3 Mg at 2.05 to 2.08 Å, where S had 1 Zn at 2.35 Å and 3 Mg at 2.45 Å (of which 1 Zn is now 3.22 Å away), and lies 0.9 Å off the site. Stiff modes rule the phonons' mean energy, so the Huang–Rhys factor is a lower bound. The hole is taken from its band's edge, though by this method it first traps itself in this crystal, by 0.20 eV, which would lower the zero-phonon line by as much. In our tests in GaN, this method's emission peaks were 0.15 to 0.9 eV too low.", "F₂ is taken as no richer than at 1000 K and 1 bar, and all else is at 0 K. With the Fermi level less than 0.79 eV above the valence-band top its energy is below zero, so it would form until it had pushed the Fermi level back.", "Only the nearest neighbours are listed, so longer bonds may be left out. HSE06 often makes so wide a gap too narrow, by a few tenths of an eV or, in the widest, by over 2 eV, so levels may lie further from one edge or both than is given, and one just inside the true gap may be missed. The edges' error also passes into the formation energies of charged states, and of those with a shallow or localised carrier."]}, "run_times": {"this_property": ["Our DFT code, r²SCAN single point (12 atoms, 36 k-points): 14 s on 4 vCPUs (Intel Xeon Platinum 8259CL).", "Our DFT code, HSE06 single point (12 atoms, 3×3×3 k-mesh): 29 s on 16 vCPUs (AMD EPYC).", "Our DFT code, r²SCAN single point with band energies (12 atoms, 105 k-points, bands at 4 k-points): 11 s on 4 vCPUs (Intel Xeon 6975P-C).", "Our DFT code, r²SCAN DFPT Γ-point phonons, permittivity and Born charges with their ground state (12 atoms, 36 k-points, further k-points of its own for the field's response): 39 s on 16 vCPUs (AMD EPYC).", "pydefect, finite-size charge corrections, 11 runs: 1 to 3 s each on 4 vCPUs, summing to 25 s.", "Its runs, timed or not, include those on the perfect crystal, and any on an element, but not those behind its hull of competing phases."]}}